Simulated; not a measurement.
{"formula": "Ag2ReBr6", "space_group": "R-3", "property": "magnetic ground state among collinear orders", "method": {"name": "r²SCAN+rVV10", "program": "dft", "known_error": "On insulators without a U in our tests, it told rightly whether a magnet has a net moment or is an antiferromagnet in 124 of 135, missed measured ordered moments by 0.4 μB on average, and gave an order to 9 of 22 that really have none. Its competing phases and elements may have used any of our builds. Put on one zero, their energies agreed within 0.13 meV per atom in nine of ten, but about one magnetic run in fifty ended in another state."}, "notes": ["The moments are spins alone, and a site's is that within a sphere whose radius is about 0.4 of its atom's shortest bond. That holds only a third to three quarters of a 4d or 5d ion's spin.", "The values with spin–orbit coupling rest on a further run, with no atom moved and the spins started along c. All the others leave it out.", "Without a U, the gap in r²SCAN+rVV10 of a compound with moments on an open d shell can be several times too narrow.", "With spin–orbit coupling a gap in r²SCAN+rVV10 is usually too narrow, so it needn't be nearer the real one than the gap without.", "The magnetic orders were compared without spin–orbit coupling, which is strong on Re, and can change which is lowest."], "caution": "Some of these results are doubtful; see the notes after them.", "values": {"magnetic_order": "antiferromagnetic", "kind_of_order_is_decided_in_this_method": true, "net_moment_μB_per_formula_unit": 0.0, "site_moments_μB": {"Re": [1.93, -1.93], "Br": [0.03, -0.03]}, "with_spin_orbit": {"sizes_of_spin_moments_μB": {"Re": 1.88}}, "without_it_on_the_same_k_points": {"sizes_of_spin_moments_μB": {"Re": 1.93}}, "list_of_orders": [{"order": "the ground state's order (spins opposed in 2/3 of the Re–Re pairs at 6.87 Å and 2/3 at 7.12 Å)", "energy_meV_per_magnetic_atom": -27}, {"order": "spins opposed in 2/3 of the Re–Re pairs at 6.87 Å and 1/3 at 7.12 Å", "energy_meV_per_magnetic_atom": -25}, {"order": "spins opposed in none of the Re–Re pairs at 6.87 Å and all at 7.12 Å", "energy_meV_per_magnetic_atom": -5.2}, {"order": "parallel spins", "energy_meV_per_magnetic_atom": 0}]}, "structure": {"cell": {"a": 6.871, "c": 17.711}, "sites": [["Ag", "6c", 0, 0, 0.3051], ["Re", "3a", 0, 0, 0], ["Br", "18f", 0.0317, 0.3127, 0.083]], "relaxed_in": "r²SCAN+rVV10", "starting_structure": "a calculated one, made by putting other elements into a structure from the Materials Project or the Crystallography Open Database and relaxing it with the learned potential PET-OMat"}, "ground_state": {"method": "r²SCAN+rVV10", "program": "dft", "energy_above_hull_meV_per_atom": 0}, "notes_on_the_results": {"notes": ["By their coarse meshes of k-points, the list's energies can be several meV off.", "The crystal's relaxation moved far from the starting structure.", "Spins are opposed in 2/3 of the Re–Re pairs at 6.87 Å and in 2/3 at 7.11 Å. The spins form alternating (012) layers, 4.9 Å apart. With its spins parallel, the net moment is 3.00 μB per formula unit, which counts the spin outside the spheres too.", "This is the lowest state found from nine collinear starts. The list's distances and energies, per Re, are from rougher runs with fewer k-points, on the structure relaxed from parallel spins. With the two compared states relaxed and with the full k-points, this state lies 27 meV per Re below parallel spins. The list leaves out the state without moments, which lies at +1110.", "By our own fit to the orders' energies, the Re–Re pairs at 6.87 Å favour opposed spins, yet this order has 1/3 of them parallel. So a non-collinear order, which this search leaves out, is likely to be lower.", "In its magnetic order, a distortion shifts atoms by up to 0.01 Å, which is averaged out in the structure that is given."]}}